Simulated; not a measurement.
{"formula": "AgCu2PdF8", "space_group": "C2/m", "property": "relaxed structure and formation energy", "method": {"name": "r²SCAN+U (U = 3 eV on Cu)", "program": "dft", "known_error": "On oxides, oxysalts and halides of mono- and divalent Cu in our tests, each left out of the fit of its elements' energies, it missed measured formation enthalpies by 0.02 eV per atom on average. Its competing phases and elements may have used any of our builds. Put on one zero, their energies agreed within 0.13 meV per atom in nine of ten, but about one magnetic run in fifty ended in another state."}, "notes": ["A learned potential took the relaxation's first steps, and DFT finished it. No distortion of lower symmetry was looked for, except any that an order of spins or orbitals brings, so the crystal may be unstable against one.", "The hull is built from a list of measured and predicted phases of these elements, in the same method. Most of those were relaxed by a learned potential and then loosely by DFT, which in a few left the potential's cell as it was.", "The energies of the metals with a U, and of O₂, F₂ and Cl₂, each have a shift that is fitted to measured formation enthalpies.", "The states at the Fermi level are averaged over about 0.1 eV.", "A label such as F1 counts that element's sites, in the structure's order.", "The formation energy is relative to fcc Ag, Cu's fitted energy, fcc Pd (ferromagnetic in r²SCAN, unlike the real metal; the moments lower that metal by about 10 meV per Pd atom) and F₂'s fitted energy.", "Our list of phases has no other structure of this formula, so none was compared.", "r²SCAN+U can choose the wrong magnetic order, or give one to a crystal that really has none."], "caution": "Some of these results are doubtful; see the notes after them.", "structure": {"cell": {"a": 6.781, "b": 6.603, "c": 6.959, "beta": 95.63}, "sites": [["Ag", "2a", 0, 0, 0], ["Cu", "4i", 0.5052, 0, 0.7422], ["Pd", "2c", 0, 0, 0.5], ["F", "4i", 0.3116, 0, 0.5215], ["F", "4i", 0.3111, 0, 0.0287], ["F", "8j", 0.0059, 0.2126, 0.7362]], "relaxed_in": "r²SCAN+U (U = 3 eV on Cu)", "before_relaxation": {"source": "a calculated one from the Alexandria database", "space_group": "C2/m", "cell": {"a": 6.998, "b": 6.747, "c": 6.932, "beta": 96}, "sites": [["Ag", "2a", 0, 0, 0], ["Cu", "4i", 0.4966, 0, 0.7457], ["Pd", "2c", 0, 0, 0.5], ["F", "4i", 0.2987, 0, 0.5255], ["F", "4i", 0.3199, 0, 0.0296], ["F", "8j", 0.0055, 0.2123, 0.7195]]}}, "values": {"formation_energy_eV_per_atom": -1.611, "energy_above_hull_meV_per_atom": 50, "band_gap_eV": 0.0, "states_at_fermi_level_per_eV_per_atom": 0.24, "unenhanced_sommerfeld_coefficient_mJ_per_K2_per_mol_of_atoms": 0.57, "density_g_per_cm3": 5.28, "volume_Å3_per_atom": 12.92, "magnetic_order": "ferrimagnetic", "kind_of_order_is_decided_in_this_method": true, "net_moment_μB_per_formula_unit": 0.75, "dimensions_of_bonding": 3, "is_polar": false, "nearest_neighbours_Å": {"Cu–F": 1.9, "Ag–F": 2.1, "Pd–F": 2.1}, "neighbours": {"Ag": "6 F (2 at 2.10 and 4 at 2.31 Å) [AgF₆ octahedron, uneven bonds, angles 75 to 105°]", "Cu": "6 F (4 at 1.90 to 1.92 and 2 at 2.32 to 2.49 Å) [CuF₆ octahedron, uneven bonds, angles 72 to 108°]", "Pd": "6 F (2 at 2.10 and 4 at 2.16 Å) [PdF₆ octahedron, angles 81 to 99°]", "F1": "2 Cu at 1.92 and 2.32 Å and 1 Pd at 2.10 Å", "F2": "2 Cu at 1.92 and 2.49 Å and 1 Ag at 2.10 Å", "F3": "1 Cu at 1.90 Å, 1 Pd at 2.16 Å and 1 Ag at 2.31 Å"}, "shortest_distances_of_other_pairs_Å": {"Cu–Cu": 3.37, "Ag–Pd": 3.48, "Ag–Cu": 3.65, "Cu–Pd": 3.67}, "lowest_mixture_of_other_formulas": [{"formula": "CuF2", "space_group": "P2_1/c", "share_of_atoms": 0.5, "formation_energy_eV_per_atom": -1.878, "structure_is_from": "the Materials Project"}, {"formula": "Ag2PdF6", "space_group": "P4_2/mnm", "share_of_atoms": 0.375, "formation_energy_eV_per_atom": -1.449, "structure_is_from": "OQMD"}, {"formula": "PdF2", "space_group": "Pa-3", "share_of_atoms": 0.125, "formation_energy_eV_per_atom": -1.426, "structure_is_from": "the Materials Project"}], "energy_above_that_mixture_meV_per_atom": 50}, "notes_on_the_results": {"notes": ["Through its 6 F, Ag shares edges with 2 Pd, and corners with 8 Cu. Through its 6 F, Cu shares edges with 2 Cu, and corners with 4 Ag and 4 Pd. Through its 6 F, Pd shares edges with 2 Ag, and corners with 8 Cu.", "The PdF₂ in the mixture lies 2 meV per atom below its usual form, which is in space group P4_2/mnm (COD 2310524).", "Occupations of the d shells' natural orbitals, out of 1 for each spin, with U = 3 eV on Cu: Cu, majority 0.99 × 4, 0.98 and minority 1.00 × 2, 0.99, 0.98, 0.24.", "The electrons with a U may settle in several states, and this is the lowest that a search found in this cell.", "Its Fermi level lies about 0.4 eV below a gap of about 1.4 eV, with 1 hole between them for every 12 atoms.", "The crystal comes out as a metal with its U, which suits insulators: a U favours moments, and an order of charges or orbitals that would open a gap can be missed."]}, "run_times": {"relaxation_and_ground_state": ["The learned potential PET-MAD, first guess at the structure, which DFT may not use (12 atoms): 10 s on 4 vCPUs (Intel Xeon).", "r²SCAN+U single point, 5 runs (12 atoms): from 10 s (32 k-points, spin-polarised, light settings) to 21 s (64 k-points, spin-polarised) on 4 vCPUs (AMD EPYC), summing to 73 s.", "r²SCAN+U single point, 19 runs (spin-polarised): from 9 s (12 atoms, 192 k-points, light settings) to 68 s (24 atoms, 288 k-points) on 16 vCPUs (AMD EPYC), summing to 6.6 min.", "r²SCAN+U search for the lowest filling of the orbitals, 2 runs (12 atoms, 18 k-points, spin-polarised, light settings): 14 to 18 s each on 4 vCPUs (AMD EPYC).", "r²SCAN+U relaxation, 4 runs (spin-polarised): from 29 s (12 atoms, 256 k-points, 7 steps) to 65 s (24 atoms, 64 k-points, 9 steps) on 16 vCPUs (AMD EPYC), summing to 3.0 min.", "r²SCAN+U single point with band energies, 3 runs (12 atoms, 576 k-points, spin-polarised): from 25 s (bands at 15 k-points) to 46 s (bands at 392 k-points) on 16 vCPUs (AMD EPYC), summing to 1.7 min.", "Together these used 3.1 vCPU-hours."]}}